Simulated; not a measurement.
{"formula": "GaAl3P4", "space_group": "P-43m", "property": "point defect", "of": {"defect": "C on P's site"}, "method": {"name": "HSE06 supercell at one k-point, with the atoms relaxed from where r²SCAN left them after a search in PBEsol, and corrected for its size, with r²SCAN's changes of energy in a larger supercell of 96 atoms", "program": "VASP 6.6.1, with our DFT code for the band gap and the permittivities, and pydefect 0.10.1 for the correction", "known_error": "Only two deep acceptors' levels were checked, which were 0.06 and 0.13 eV deeper than measured; those tests had no larger supercell and no relaxation in the hybrid."}, "notes": ["Only the nearest neighbours are listed, so longer bonds may be left out.", "A shallow level's depth isn't the hybrid's own, since the model takes its mass and permittivity from the study in r²SCAN.", "The remaining notes are on the crystal's structure and ground state.", "The gap in r²SCAN is typically 20 to 30% too narrow, by our tests."], "structure": {"cell": {"a": 5.474}, "sites": [["Ga", "1a", 0, 0, 0], ["Al", "3c", 0, 0.5, 0.5], ["P", "4e", 0.2502, 0.2502, 0.2502]], "relaxed_in": "r²SCAN", "starting_structure": "an ordered model of a disordered alloy, made by putting other elements into a structure from the Materials Project or the Crystallography Open Database and relaxing it with the learned potential PET-OMat"}, "values": {"host_band_gap_eV": 2.31, "stable_charges": [0, -1], "transition_levels": [{"charges": "0/-1", "above_valence_band_eV": 0.12, "below_conduction_band_eV": 2.19, "kind": "shallow acceptor"}]}, "ground_state": {"method": "r²SCAN", "program": "our DFT code", "energy_above_hull_meV_per_atom": 3, "magnetic_order": "none"}, "notes_on_the_results": {"notes": ["Charges from +3 to −1 were calculated, in a supercell of 48 atoms whose images lie 9.5 Å apart. There, at one mean-value k-point, away from Γ, VASP relaxed 22 defect structures with PBEsol, and then, with r²SCAN, the best at each charge that the defect held. A relaxation stops, often at its first step in the second functional, once it is predicted to gain under 4 meV more in the first or 8 meV in the second, and that gain is counted. One that runs out of steps may have up to 50 meV left. The size correction (after Kumagai and Oba) uses a static permittivity of 10.0.", "VASP then relaxed the perfect cell and six of the defect's structures in HSE06, on the same lattice. The perfect cell's atoms hardly moved. The valence-band top is the perfect cell's highest level, moved by r²SCAN's step from its k-point to the true top, and the gap of 2.3 eV is HSE06's by our DFT code.", "With r²SCAN, VASP also relaxed the states that are stable or nearly so in a larger supercell, of 96 atoms whose images lie 13.4 Å apart, and corrected them likewise. That changed their energies by −0.02 eV at −1. HSE06 wasn't run in that cell, and its energies at those charges are given the same changes.", "As the Fermi level rises through the gap, the defect's charge goes from 0 to −1. (0/−1) is shallow: no deeper state of its hole was found, and a hydrogen-like model with a calculated band mass of 0.87 free-electron masses binds it by roughly 0.12 eV. No positive state was found to be stable in the gap (though the crossing (+1/−1) lies only 0.33 eV inside the valence band).", "Counting from the valence-band top, the study from r²SCAN's energies, in the same gap, has (0/−1) shallow, about 0.12 eV from the valence-band top by a hydrogen-like model.", "At a charge of −1, it has 3 Al at 2.01 Å and 1 Ga at 2.04 Å, where P had 1 Ga at 2.37 Å and 3 Al at 2.37 Å.", "At a charge of +1 it can rearrange, but the best such structure that was found misses being stable by 0.77 eV where it comes nearest: it has 1 P at 1.98 Å and 3 Al at 2.01 Å, where P had 1 Ga at 2.37 Å and 3 Al at 2.37 Å, and lies 1.0 Å off the site, and one P atom has moved 1.0 Å towards the defect's site.", "The defect's own relaxation in HSE06 gained 0.01 eV at +3, 0.01 eV at +2, 0.00 eV at +1, 0.01 eV at 0 and 0.00 eV at −1.", "These further numbers aren't settled. Another state at a charge of 0 isn't counted, since some of the charge is in a band. If it is counted, then by HSE06's own states, at +3, +2, +1, 0 and −1, (0/−1) lies 0.09 eV inside the valence band. The energy of so spread a hole depends on the cell. At its one k-point, the perfect crystal's highest filled level lies 0.48 eV below the valence-band top, and the hole gains up to 0.13 eV by exchange with itself."]}, "run_times": {"this_property": ["Our DFT code, r²SCAN single point (8 atoms, 54 k-points): 3 s on 4 vCPUs (AMD EPYC 9R45).", "Our DFT code, HSE06 single point with band energies (8 atoms, 54 k-points, bands at 1 k-point): 11 s on 16 vCPUs (AMD EPYC).", "Our DFT code, r²SCAN single point with band energies (8 atoms, 108 k-points, bands at 4 k-points): 4 s on 4 vCPUs (AMD EPYC).", "Our DFT code, r²SCAN DFPT Γ-point phonons, permittivity and Born charges with their ground state (8 atoms, 5×5×5 k-mesh, 5×5×5 k-mesh for the density and further k-points of its own for the field's response): 39 s on 4 vCPUs (Intel Xeon 6975P-C).", "pydefect, finite-size charge corrections, 28 runs: 2 to 3 s each on 4 vCPUs, summing to 59 s.", "Its runs, timed or not, include those on the perfect crystal, and the semilocal search for the defect's structures."]}}